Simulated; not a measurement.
{"formula": "Ti3V2Ga6", "space_group": "Pmmn", "property": "relaxed structure and formation energy", "method": {"name": "r²SCAN", "program": "dft", "known_error": "On magnetic metals in our tests, it missed measured formation enthalpies by 0.08 eV per atom and volumes by 2% on average. Its competing phases and elements may have used any of our builds. Put on one zero, their energies agreed within 0.13 meV per atom in nine of ten, but about one magnetic run in fifty ended in another state."}, "notes": ["A learned potential took the relaxation's first steps, and DFT finished it. No distortion of lower symmetry was looked for, except any that an order of spins or orbitals brings, so the crystal may be unstable against one.", "The hull is built from a list of measured and predicted phases of these elements, in the same method. Most of those were relaxed by a learned potential and then loosely by DFT, which in a few left the potential's cell as it was.", "In our tests the cohesive energies of 22 transition metals missed by 0.4 eV per atom on average, and a compound carries its elements' errors in proportion.", "The states at the Fermi level are averaged over about 0.1 eV.", "A label such as Ti1 counts that element's sites, in the structure's order.", "The formation energy is relative to ω-Ti (lower in r²SCAN than its usual form), bcc V and α-Ga.", "Our list of phases has no other structure of this formula, so none was compared."], "caution": "Some of these results are doubtful; see the notes after them.", "structure": {"origin_choice": 2, "cell": {"a": 5.253, "b": 8.602, "c": 7.526}, "sites": [["Ti", "2a", 0.25, 0.25, 0.2084], ["Ti", "4e", 0.25, 0.5238, 0.653], ["V", "4c", 0, 0, 0], ["Ga", "2a", 0.25, 0.25, 0.8591], ["Ga", "2b", 0.25, 0.75, 0.9173], ["Ga", "4e", 0.25, 0.5503, 0.2863], ["Ga", "4f", 0.008, 0.25, 0.5245]], "relaxed_in": "r²SCAN", "before_relaxation": {"source": "a guess, made by putting other elements into another crystal's structure, and relaxing or resizing it with learned potentials", "space_group": "Pmmn", "origin_choice": 2, "cell": {"a": 5.232, "b": 8.584, "c": 7.488}, "sites": [["Ti", "2a", 0.25, 0.25, 0.2028], ["Ti", "4e", 0.25, 0.5261, 0.6592], ["V", "4c", 0, 0, 0], ["Ga", "2a", 0.25, 0.25, 0.8567], ["Ga", "2b", 0.25, 0.75, 0.928], ["Ga", "4e", 0.25, 0.5511, 0.2845], ["Ga", "4f", 0.0087, 0.25, 0.5234]]}}, "values": {"formation_energy_eV_per_atom": -0.437, "energy_above_hull_meV_per_atom": 3, "cohesive_energy_eV_per_atom": 4.11, "band_gap_eV": 0.0, "states_at_fermi_level_per_eV_per_atom": 0.61, "unenhanced_sommerfeld_coefficient_mJ_per_K2_per_mol_of_atoms": 1.44, "density_g_per_cm3": 6.48, "volume_Å3_per_atom": 15.46, "magnetic_order": "antiferromagnetic", "kind_of_order_is_decided_in_this_method": true, "net_moment_μB_per_formula_unit": 0.0, "dimensions_of_bonding": 3, "is_polar": false, "nearest_neighbours_Å": {"Ga–Ga": 2.54, "V–Ga": 2.56, "Ti–Ga": 2.63}, "neighbours": {"Ti1": "7 Ga at 2.63 to 2.79 Å, 4 V at 2.97 Å and 4 Ti at 3.43 Å", "Ti2": "9 Ga at 2.72 to 2.85 Å, 2 V at 2.93 Å and 4 Ti (2 at 3.43 and 2 at 3.52 Å)", "V": "6 Ga (2 at 2.56, 2 at 2.60 and 2 at 2.73 Å), 2 V at 2.63 Å and 4 Ti (2 at 2.93 and 2 at 2.97 Å) [distorted icosahedron]", "Ga1": "3 Ti (1 at 2.63 and 2 at 2.82 Å), 4 V at 2.73 Å and 8 Ga (2 at 2.82, 2 at 3.12 and 4 at 3.32 Å)", "Ga2": "4 V at 2.60 Å, 4 Ti (2 at 2.78 and 2 at 2.79 Å) and 4 Ga (2 at 3.12 and 2 at 3.27 Å)", "Ga3": "2 V at 2.56 Å, 8 Ga (2 at 2.61 and 6 at 3.27 to 3.44 Å) and 4 Ti (1 at 2.65, 2 at 2.74 and 1 at 2.77 Å)", "Ga4": "5 Ga at 2.54 to 2.82 Å and 5 Ti (1 at 2.70, 2 at 2.72 and 2 at 2.85 Å)"}, "lowest_mixture_of_other_formulas": [{"formula": "TiGa2", "space_group": "I4_1/amd", "share_of_atoms": 0.455, "formation_energy_eV_per_atom": -0.483, "structure_is_from": "the Materials Project"}, {"formula": "Ti2Ga3", "space_group": "P4/m", "share_of_atoms": 0.303, "formation_energy_eV_per_atom": -0.507, "structure_is_from": "the Materials Project"}, {"formula": "V3Ga", "space_group": "Fm-3m", "share_of_atoms": 0.242, "formation_energy_eV_per_atom": -0.278, "structure_is_from": "our own calculations"}], "energy_above_that_mixture_meV_per_atom": 3}, "notes_on_the_results": {"notes": ["The relaxed crystal is itself among the listed phases, one built by analogy with a form of Hf₃V₂Ga₆.", "Only some starts reach its moments, and DFT often gives such a metal moments that the real one lacks, so this one's may not be real."]}, "run_times": {"relaxation_and_ground_state": ["The learned potential PET-OMat, first guess at the structure, which DFT may not use (22 atoms): 13 s on 4 vCPUs (Intel Xeon).", "r²SCAN single point, 6 runs (22 atoms): from 27 s (90 k-points, light settings) to 85 s (45 k-points, spin-polarised) on 4 vCPUs (Intel Xeon), summing to 4.6 min.", "r²SCAN single point, 25 runs: from 12 s (22 atoms, 90 k-points, spin-polarised, light settings) to 2.1 min (44 atoms, 48 k-points, spin-polarised, light settings) on 16 vCPUs, summing to 22 min.", "r²SCAN relaxation, 3 runs (22 atoms, 120 k-points): from 21 s (5 steps) to 65 s (spin-polarised, 6 steps) on 16 vCPUs (Intel Xeon), summing to 1.9 min.", "r²SCAN single point with band energies (22 atoms, 280 k-points, bands at 217 k-points, spin-polarised): 3.3 min on 16 vCPUs (Intel Xeon).", "Together these used 7.7 vCPU-hours."]}}